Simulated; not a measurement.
{"material": "amorphous Nb₀.₆Sc₀.₄O₂.₁ on GaN", "family": "amorphous insulators on GaN and silicon carbide", "design": {"channel": "GaN", "host": "Nb", "guest": "Sc", "share": 0.4, "nitrogen": 0}, "what": "one periodic stack of amorphous Nb₀.₆Sc₀.₄O₂.₁ and GaN(0001), with two interfaces", "formula": "Ga120Nb20Sc14H18N120O80", "method": "Quenched from the melt with the learned potential PET-MAD, and partly relaxed in r²SCAN with the channel's inner planes held. The barriers use this stack's line-up, HSE06 edges for the channel, and dielectric-dependent PBE0 edges for the vibrating glass. The channel is two mirrored halves, whose backs are capped with hydrogen and face each other across a gap.", "check_against_measurements": {"summary": "Barriers for holes were compared with 18 photoemission values from three groups, mostly of simple oxides on GaN. A change of insulator within one group's values was 0.63 eV off, against 1.03 eV for predicting no change, but among the metal oxides alone it was hardly better than predicting no change. Barriers for electrons failed the same check (1.6 eV off, no better than no change), and oxynitrides, the interface's own dipole and the other properties are unchecked.", "properties": {"barrier for holes": {"bar": "missed, with an error in a change of 0.63 eV, where 0.5 was allowed and predicting no change gives 1.03", "least_change_taken_as_resolved": "0.65 eV"}}, "failed": {"barrier for electrons": "an error in a change of 1.63 eV, against a bar of 0.50 and 1.60 for predicting no change"}}, "known_limit": "Against 12 measured cases on GaN and SiC, ten of this method's conduction edges were within about 0.8 eV, as often high as low. MgO's was about 3 eV too low, and that of an oxide of Al and Ti 1.5 eV too high. So a change in the barrier for electrons between insulators was no better than predicting none.", "caveats": ["By our own rule, a cell is partly crystallised if its cations' strongest Bragg peak is over half a perfect crystal's. Glassy ones have 0.15 to 0.4 of it, and some lie between.", "The hybrid's gaps of these glasses can miss those of real films by about 2 eV either way. Silica's is 9.9 eV against a measured 8.9 (Afanas'ev and Stesmans, 2000), and MgO's barriers on GaN are 2.3 eV for holes and 0.1 for electrons, against a measured 1.2 and 2.8 (Supardan and colleagues, 2019)."], "quench_ps": 13.8, "partly_crystallised": false, "strongest_bragg_peak_of_the_cations": 0.263, "barriers_ev": {"electrons": 1.016, "holes": 1.129}, "r2scan_gap_at_one_k_point_ev": 2.328, "largest_force_left_ev_angstrom": 0.344, "structure_from_learned_potential": {"lattice_angstrom": [[9.567, 5.524, 0.0], [-9.567, 5.524, 0.0], [0.0, 0.0, 46.159]], "sites_fractional": [["Ga", 0.0017, 0.4984, 0.6066], ["Ga", 0.1665, 0.8332, 0.6002], ["Ga", 0.0009, 0.0041, 0.6068], ["Ga", 0.1679, 0.3338, 0.608], ["Ga", 0.3377, 0.6682, 0.607], ["Ga", 0.3303, 0.1659, 0.6078], ["Ga", 0.5038, 0.5025, 0.6117], ["Ga", 0.666, 0.8319, 0.6083], ["Ga", 0.5019, 0.9987, 0.6073], ["Ga", 0.6654, 0.3315, 0.6073], ["Ga", 0.8303, 0.6657, 0.608], ["Ga", 0.8306, 0.1658, 0.6089], ["N", 0.1687, 0.6669, 0.593], ["N", 0.3349, 0.0006, 0.5939], ["N", 0.167, 0.1685, 0.5929], ["N", 0.3351, 0.4997, 0.595], ["N", 0.5016, 0.8336, 0.5932], ["N", 0.4983, 0.3324, 0.5952], ["N", 0.6666, 0.6673, 0.5937], ["N", 0.8318, 1.0, 0.594], ["N", 0.6658, 0.1658, 0.5935], ["N", 0.8339, 0.4994, 0.5939], ["N", 0.9997, 0.8347, 0.5941], ["N", 0.9996, 0.3303, 0.5943], ["Ga", 0.1672, 0.6651, 0.5504], ["Ga", 0.3357, 0.0022, 0.5508], ["Ga", 0.1668, 0.1673, 0.5512], ["Ga", 0.3344, 0.4995, 0.5523], ["Ga", 0.5009, 0.8334, 0.5514], ["Ga", 0.5, 0.3342, 0.5524], ["Ga", 0.6658, 0.6665, 0.552], ["Ga", 0.8322, 0.9999, 0.5519], ["Ga", 0.6672, 0.1669, 0.5515], ["Ga", 0.833, 0.4998, 0.5517], ["Ga", 0.9978, 0.8333, 0.5509], ["Ga", 0.9998, 0.3318, 0.5518], ["N", 0.0, 0.5, 0.5377], ["N", 0.1667, 0.8333, 0.5377], ["N", 0.0, 0.0, 0.5377], ["N", 0.1667, 0.3333, 0.5377], ["N", 0.3333, 0.6667, 0.5377], ["N", 0.3333, 0.1667, 0.5377], ["N", 0.5, 0.5, 0.5377], ["N", 0.6667, 0.8333, 0.5377], ["N", 0.5, 0.0, 0.5377], ["N", 0.6667, 0.3333, 0.5377], ["N", 0.8333, 0.6667, 0.5377], ["N", 0.8333, 0.1667, 0.5377], ["Ga", 0.0, 0.5, 0.4953], ["Ga", 0.1667, 0.8333, 0.4953], ["Ga", 0.0, 0.0, 0.4953], ["Ga", 0.1667, 0.3333, 0.4953], ["Ga", 0.3333, 0.6667, 0.4953], ["Ga", 0.3333, 0.1667, 0.4953], ["Ga", 0.5, 0.5, 0.4953], ["Ga", 0.6667, 0.8333, 0.4953], ["Ga", 0.5, 0.0, 0.4953], ["Ga", 0.6667, 0.3333, 0.4953], ["Ga", 0.8333, 0.6667, 0.4953], ["Ga", 0.8333, 0.1667, 0.4953], ["N", 0.1667, 0.6667, 0.4814], ["N", 0.3333, 1.0, 0.4814], ["N", 0.1667, 0.1667, 0.4814], ["N", 0.3333, 0.5, 0.4814], ["N", 0.5, 0.8333, 0.4814], ["N", 0.5, 0.3333, 0.4814], ["N", 0.6667, 0.6667, 0.4814], ["N", 0.8333, 1.0, 0.4814], ["N", 0.6667, 0.1667, 0.4814], ["N", 0.8333, 0.5, 0.4814], ["N", 0.0, 0.8333, 0.4814], ["N", 1.0, 0.3333, 0.4814], ["Ga", 0.1667, 0.6667, 0.4391], ["Ga", 0.3333, 1.0, 0.4391], ["Ga", 0.1667, 0.1667, 0.4391], ["Ga", 0.3333, 0.5, 0.4391], ["Ga", 0.5, 0.8333, 0.4391], ["Ga", 0.5, 0.3333, 0.4391], ["Ga", 0.6667, 0.6667, 0.4391], ["Ga", 0.8333, 1.0, 0.4391], ["Ga", 0.6667, 0.1667, 0.4391], ["Ga", 0.8333, 0.5, 0.4391], ["Ga", 0.0, 0.8333, 0.4391], ["Ga", 1.0, 0.3333, 0.4391], ["N", 0.0, 0.5, 0.4252], ["N", 0.1667, 0.8333, 0.4252], ["N", 0.0, 0.0, 0.4252], ["N", 0.1667, 0.3333, 0.4252], ["N", 0.3333, 0.6667, 0.4252], ["N", 0.3333, 0.1667, 0.4252], ["N", 0.5, 0.5, 0.4252], ["N", 0.6667, 0.8333, 0.4252], ["N", 0.5, 0.0, 0.4252], ["N", 0.6667, 0.3333, 0.4252], ["N", 0.8333, 0.6667, 0.4252], ["N", 0.8333, 0.1667, 0.4252], ["Ga", 0.0, 0.5, 0.3828], ["Ga", 0.1667, 0.8333, 0.3828], ["Ga", 0.0, 0.0, 0.3828], ["Ga", 0.1667, 0.3333, 0.3828], ["Ga", 0.3333, 0.6667, 0.3828], ["Ga", 0.3333, 0.1667, 0.3828], ["Ga", 0.5, 0.5, 0.3828], ["Ga", 0.6667, 0.8333, 0.3828], ["Ga", 0.5, 0.0, 0.3828], ["Ga", 0.6667, 0.3333, 0.3828], ["Ga", 0.8333, 0.6667, 0.3828], ["Ga", 0.8333, 0.1667, 0.3828], ["N", 0.1667, 0.6667, 0.3689], ["N", 0.3333, 1.0, 0.3689], ["N", 0.1667, 0.1667, 0.3689], ["N", 0.3333, 0.5, 0.3689], ["N", 0.5, 0.8333, 0.3689], ["N", 0.5, 0.3333, 0.3689], ["N", 0.6667, 0.6667, 0.3689], ["N", 0.8333, 1.0, 0.3689], ["N", 0.6667, 0.1667, 0.3689], ["N", 0.8333, 0.5, 0.3689], ["N", 0.0, 0.8333, 0.3689], ["N", 1.0, 0.3333, 0.3689], ["H", 0.3333, 1.0, 0.3468], ["H", 0.1667, 0.1667, 0.3468], ["H", 0.3333, 0.5, 0.3468], ["H", 0.5, 0.8333, 0.3468], ["H", 0.6667, 0.6667, 0.3468], ["H", 0.6667, 0.1667, 0.3468], ["H", 0.8333, 0.5, 0.3468], ["H", 0.0, 0.8333, 0.3468], ["H", 1.0, 0.3333, 0.3468], ["Ga", 0.9918, 0.4985, 0.9985], ["Ga", 0.1649, 0.8353, 0.0006], ["Ga", 0.9992, 0.0027, 0.0011], ["Ga", 0.1634, 0.3349, 0.0006], ["Ga", 0.3317, 0.6684, 0.9992], ["Ga", 0.3309, 0.168, 0.0011], ["Ga", 0.5004, 0.5023, 0.0026], ["Ga", 0.6642, 0.8362, 0.9998], ["Ga", 0.4986, 0.0017, 0.9982], ["Ga", 0.665, 0.3354, 0.9999], ["Ga", 0.8339, 0.6707, 0.0008], ["Ga", 0.8317, 0.1677, 0.0013], ["N", 0.1621, 0.6654, 0.0123], ["N", 0.3335, 0.0013, 0.0137], ["N", 0.1659, 0.1701, 0.0149], ["N", 0.3303, 0.5022, 0.0139], ["N", 0.4965, 0.835, 0.0134], ["N", 0.4983, 0.3331, 0.0145], ["N", 0.6655, 0.6712, 0.0149], ["N", 0.8317, 0.0004, 0.0142], ["N", 0.6647, 0.1673, 0.0138], ["N", 0.8294, 0.5017, 0.0143], ["N", 0.0011, 0.8375, 0.0148], ["N", 0.9976, 0.3357, 0.014], ["Ga", 0.1658, 0.666, 0.0554], ["Ga", 0.334, 0.0002, 0.056], ["Ga", 0.1668, 0.1672, 0.0566], ["Ga", 0.3328, 0.5005, 0.0562], ["Ga", 0.4996, 0.8338, 0.0557], ["Ga", 0.5002, 0.333, 0.0565], ["Ga", 0.6671, 0.6679, 0.0565], ["Ga", 0.833, 0.9996, 0.0563], ["Ga", 0.666, 0.1665, 0.0559], ["Ga", 0.8329, 0.5001, 0.0561], ["Ga", 0.0002, 0.8339, 0.0565], ["Ga", 0.9998, 0.334, 0.0561], ["N", 0.0, 0.5, 0.0701], ["N", 0.1667, 0.8333, 0.0701], ["N", 0.0, 0.0, 0.0701], ["N", 0.1667, 0.3333, 0.0701], ["N", 0.3333, 0.6667, 0.0701], ["N", 0.3333, 0.1667, 0.0701], ["N", 0.5, 0.5, 0.0701], ["N", 0.6667, 0.8333, 0.0701], ["N", 0.5, 0.0, 0.0701], ["N", 0.6667, 0.3333, 0.0701], ["N", 0.8333, 0.6667, 0.0701], ["N", 0.8333, 0.1667, 0.0701], ["Ga", 0.0, 0.5, 0.1125], ["Ga", 0.1667, 0.8333, 0.1125], ["Ga", 0.0, 0.0, 0.1125], ["Ga", 0.1667, 0.3333, 0.1125], ["Ga", 0.3333, 0.6667, 0.1125], ["Ga", 0.3333, 0.1667, 0.1125], ["Ga", 0.5, 0.5, 0.1125], ["Ga", 0.6667, 0.8333, 0.1125], ["Ga", 0.5, 0.0, 0.1125], ["Ga", 0.6667, 0.3333, 0.1125], ["Ga", 0.8333, 0.6667, 0.1125], ["Ga", 0.8333, 0.1667, 0.1125], ["N", 0.1667, 0.6667, 0.1264], ["N", 0.3333, 1.0, 0.1264], ["N", 0.1667, 0.1667, 0.1264], ["N", 0.3333, 0.5, 0.1264], ["N", 0.5, 0.8333, 0.1264], ["N", 0.5, 0.3333, 0.1264], ["N", 0.6667, 0.6667, 0.1264], ["N", 0.8333, 1.0, 0.1264], ["N", 0.6667, 0.1667, 0.1264], ["N", 0.8333, 0.5, 0.1264], ["N", 0.0, 0.8333, 0.1264], ["N", 1.0, 0.3333, 0.1264], ["Ga", 0.1667, 0.6667, 0.1688], ["Ga", 0.3333, 1.0, 0.1688], ["Ga", 0.1667, 0.1667, 0.1688], ["Ga", 0.3333, 0.5, 0.1688], ["Ga", 0.5, 0.8333, 0.1688], ["Ga", 0.5, 0.3333, 0.1688], ["Ga", 0.6667, 0.6667, 0.1688], ["Ga", 0.8333, 1.0, 0.1688], ["Ga", 0.6667, 0.1667, 0.1688], ["Ga", 0.8333, 0.5, 0.1688], ["Ga", 0.0, 0.8333, 0.1688], ["Ga", 1.0, 0.3333, 0.1688], ["N", 0.0, 0.5, 0.1827], ["N", 0.1667, 0.8333, 0.1827], ["N", 0.0, 0.0, 0.1827], ["N", 0.1667, 0.3333, 0.1827], ["N", 0.3333, 0.6667, 0.1827], ["N", 0.3333, 0.1667, 0.1827], ["N", 0.5, 0.5, 0.1827], ["N", 0.6667, 0.8333, 0.1827], ["N", 0.5, 0.0, 0.1827], ["N", 0.6667, 0.3333, 0.1827], ["N", 0.8333, 0.6667, 0.1827], ["N", 0.8333, 0.1667, 0.1827], ["Ga", 0.0, 0.5, 0.2251], ["Ga", 0.1667, 0.8333, 0.2251], ["Ga", 0.0, 0.0, 0.2251], ["Ga", 0.1667, 0.3333, 0.2251], ["Ga", 0.3333, 0.6667, 0.2251], ["Ga", 0.3333, 0.1667, 0.2251], ["Ga", 0.5, 0.5, 0.2251], ["Ga", 0.6667, 0.8333, 0.2251], ["Ga", 0.5, 0.0, 0.2251], ["Ga", 0.6667, 0.3333, 0.2251], ["Ga", 0.8333, 0.6667, 0.2251], ["Ga", 0.8333, 0.1667, 0.2251], ["N", 0.1667, 0.6667, 0.2389], ["N", 0.3333, 1.0, 0.2389], ["N", 0.1667, 0.1667, 0.2389], ["N", 0.3333, 0.5, 0.2389], ["N", 0.5, 0.8333, 0.2389], ["N", 0.5, 0.3333, 0.2389], ["N", 0.6667, 0.6667, 0.2389], ["N", 0.8333, 1.0, 0.2389], ["N", 0.6667, 0.1667, 0.2389], ["N", 0.8333, 0.5, 0.2389], ["N", 0.0, 0.8333, 0.2389], ["N", 1.0, 0.3333, 0.2389], ["H", 0.3333, 1.0, 0.261], ["H", 0.1667, 0.1667, 0.261], ["H", 0.3333, 0.5, 0.261], ["H", 0.5, 0.8333, 0.261], ["H", 0.6667, 0.6667, 0.261], ["H", 0.6667, 0.1667, 0.261], ["H", 0.8333, 0.5, 0.261], ["H", 0.0, 0.8333, 0.261], ["H", 1.0, 0.3333, 0.261], ["O", 0.5047, 0.1449, 0.699], ["Nb", 0.3529, 0.676, 0.9194], ["O", 0.2926, 0.0552, 0.9097], ["O", 0.0349, 0.6217, 0.6969], ["Sc", 0.6741, 0.6768, 0.9442], ["O", 0.9428, 0.4735, 0.9601], ["O", 0.9581, 0.322, 0.9146], ["Nb", 0.4134, 0.869, 0.7769], ["O", 0.8271, 0.8481, 0.6977], ["O", 0.8879, 0.3846, 0.7936], ["O", 0.8203, 0.2795, 0.8505], ["O", 0.4286, 0.2311, 0.7551], ["Nb", 0.7793, 0.3822, 0.8252], ["O", 0.5079, 0.0119, 0.9582], ["Sc", 0.657, 0.9982, 0.9338], ["O", 0.063, 0.6043, 0.7538], ["O", 0.3527, 0.4263, 0.7535], ["Nb", 0.809, 0.3698, 0.9311], ["O", 0.5802, 0.5707, 0.73], ["O", 0.0244, 0.5094, 0.6458], ["O", 0.7719, 0.4769, 0.9085], ["O", 0.0112, 0.8923, 0.9094], ["Nb", 0.9638, 0.9446, 0.7286], ["Sc", 0.9167, 0.1601, 0.8509], ["O", 0.2826, 0.21, 0.8055], ["O", 0.9734, 0.7809, 0.7379], ["O", 0.3503, 0.099, 0.8554], ["Nb", 0.5519, 0.4368, 0.7591], ["O", 0.3456, 0.6914, 0.6466], ["O", 0.6624, 0.8369, 0.6486], ["O", 0.7587, 0.5477, 0.6978], ["Nb", 0.158, 0.5311, 0.863], ["O", 0.5174, 0.7023, 0.6941], ["O", 0.4032, 0.5429, 0.9134], ["O", 0.8659, 0.0356, 0.9133], ["O", 0.1363, 0.4038, 0.7841], ["Sc", 0.1774, 0.5864, 0.6758], ["O", 0.7149, 0.7162, 0.9012], ["O", 0.6522, 0.0012, 0.6916], ["O", 0.3115, 0.2441, 0.7006], ["O", 0.8341, 0.6602, 0.6471], ["Nb", 0.1451, 0.9902, 0.9385], ["O", 0.1581, 0.3321, 0.9603], ["O", 0.6532, 0.3188, 0.9599], ["O", 0.265, 0.7065, 0.7946], ["O", 0.0172, 0.1051, 0.6981], ["O", 0.1756, 0.3244, 0.6489], ["Nb", 0.17, 0.1773, 0.6692], ["Nb", 0.2475, 0.1719, 0.8788], ["O", 0.0007, 0.0296, 0.6462], ["Nb", 0.3999, 0.1473, 0.8174], ["O", 0.715, 0.4364, 0.7546], ["Nb", 0.7343, 0.6442, 0.8235], ["Sc", 0.8761, 0.5649, 0.7307], ["O", 0.7647, 0.9509, 0.862], ["O", 0.3253, 0.1704, 0.9606], ["O", 0.1649, 0.8653, 0.9608], ["O", 0.6668, 0.1775, 0.9163], ["Sc", 0.164, 0.788, 0.7231], ["O", 0.3303, 0.6787, 0.9586], ["Nb", 0.4049, 0.5849, 0.7275], ["Nb", 0.6774, 0.1845, 0.6755], ["O", 0.174, 0.6085, 0.9018], ["Sc", 0.8317, 0.9969, 0.6717], ["O", 0.8374, 0.1555, 0.9609], ["Nb", 0.7352, 0.953, 0.7891], ["Nb", 0.487, 0.8406, 0.6736], ["O", 0.8081, 0.3235, 0.6964], ["Nb", 0.0839, 0.5334, 0.7893], ["Sc", 0.8591, 0.5123, 0.6671], ["O", 0.3605, 0.3441, 0.8648], ["O", 0.6859, 0.321, 0.6472], ["O", 0.1665, 0.2012, 0.9156], ["O", 0.8089, 0.1543, 0.649], ["O", 0.533, 0.5194, 0.6498], ["O", 0.421, 0.7245, 0.7511], ["O", 0.8524, 0.5834, 0.8098], ["O", 0.3357, 0.9292, 0.747], ["O", 0.8696, 0.1027, 0.809], ["Sc", 0.5517, 0.7915, 0.8537], ["O", 0.6866, 0.4647, 0.8502], ["O", 0.5063, 0.507, 0.963], ["Sc", 0.5738, 0.4823, 0.8817], ["O", 0.5058, 0.8389, 0.9038], ["O", 0.5796, 0.5147, 0.7954], ["O", 0.1821, 0.9667, 0.7063], ["O", 0.2407, 0.5029, 0.7066], ["O", 0.8787, 0.7761, 0.8524], ["Sc", 0.6743, 0.6505, 0.6768], ["O", 0.3233, 0.7912, 0.6948], ["O", 0.0997, 0.3462, 0.86], ["O", 0.558, 0.8613, 0.8133], ["O", 0.7582, 0.7987, 0.8016], ["O", 0.5901, 0.6357, 0.8508], ["O", 0.2812, 0.1311, 0.6464], ["O", 0.119, 0.0932, 0.7498], ["O", 0.6093, 0.9944, 0.768], ["O", 0.5961, 0.2568, 0.8113], ["O", 0.0261, 0.0376, 0.9612], ["Nb", 0.993, 0.1985, 0.9343], ["O", 0.0596, 0.5578, 0.8335], ["Sc", 0.348, 0.3611, 0.9393], ["Sc", 0.1988, 0.2636, 0.7734], ["Sc", 0.4895, 0.1668, 0.9336], ["O", 0.8335, 0.6971, 0.9625], ["O", 0.4725, 0.3278, 0.9124], ["O", 0.6554, 0.8389, 0.9594], ["O", 0.3434, 0.6447, 0.8562], ["Nb", 0.8657, 0.8734, 0.8833], ["O", 0.5053, 0.9909, 0.6473], ["Nb", 0.3531, 0.1208, 0.7203], ["O", 0.062, 0.0826, 0.8639], ["O", 0.3647, 0.9798, 0.8028], ["O", 0.8314, 0.9499, 0.7536]]}, "structure_after_r2scan": {"lattice_angstrom": [[9.567, 5.524, 0.0], [-9.567, 5.524, 0.0], [0.0, 0.0, 46.159]], "sites_fractional": [["Ga", 0.0017, 0.4987, 0.6064], ["Ga", 0.1673, 0.8346, 0.6008], ["Ga", 0.0011, 0.005, 0.6072], ["Ga", 0.1683, 0.3344, 0.6078], ["Ga", 0.3382, 0.6683, 0.6067], ["Ga", 0.3302, 0.1662, 0.6073], ["Ga", 0.5038, 0.5029, 0.6114], ["Ga", 0.6666, 0.8326, 0.6086], ["Ga", 0.5019, 0.9994, 0.6073], ["Ga", 0.6656, 0.3317, 0.6073], ["Ga", 0.8312, 0.6665, 0.608], ["Ga", 0.8304, 0.1665, 0.6093], ["N", 0.1693, 0.6679, 0.5932], ["N", 0.3356, 0.0011, 0.5936], ["N", 0.1667, 0.1689, 0.5927], ["N", 0.3357, 0.5003, 0.5946], ["N", 0.5024, 0.8344, 0.5933], ["N", 0.4991, 0.3333, 0.5951], ["N", 0.6674, 0.6683, 0.5938], ["N", 0.8316, 0.0006, 0.5942], ["N", 0.6659, 0.1662, 0.5935], ["N", 0.834, 0.4998, 0.5938], ["N", 0.0002, 0.8354, 0.5941], ["N", 0.9995, 0.3305, 0.5943], ["Ga", 0.1672, 0.6654, 0.5506], ["Ga", 0.3357, 0.0021, 0.5508], ["Ga", 0.1666, 0.1673, 0.5513], ["Ga", 0.3344, 0.4994, 0.5523], ["Ga", 0.5012, 0.8337, 0.5515], ["Ga", 0.5002, 0.3344, 0.5524], ["Ga", 0.6659, 0.6667, 0.5521], ["Ga", 0.8322, 0.0001, 0.5521], ["Ga", 0.6673, 0.1669, 0.5517], ["Ga", 0.8329, 0.4999, 0.5518], ["Ga", 0.9979, 0.8335, 0.5511], ["Ga", 0.9997, 0.3316, 0.5519], ["N", 0.0, 0.5, 0.5377], ["N", 0.1667, 0.8333, 0.5377], ["N", 0.0, 0.0, 0.5377], ["N", 0.1667, 0.3333, 0.5377], ["N", 0.3333, 0.6667, 0.5377], ["N", 0.3333, 0.1667, 0.5377], ["N", 0.5, 0.5, 0.5377], ["N", 0.6667, 0.8333, 0.5377], ["N", 0.5, 0.0, 0.5377], ["N", 0.6667, 0.3333, 0.5377], ["N", 0.8333, 0.6667, 0.5377], ["N", 0.8333, 0.1667, 0.5377], ["Ga", 0.0, 0.5, 0.4953], ["Ga", 0.1667, 0.8333, 0.4953], ["Ga", 0.0, 0.0, 0.4953], ["Ga", 0.1667, 0.3333, 0.4953], ["Ga", 0.3333, 0.6667, 0.4953], ["Ga", 0.3333, 0.1667, 0.4953], ["Ga", 0.5, 0.5, 0.4953], ["Ga", 0.6667, 0.8333, 0.4953], ["Ga", 0.5, 0.0, 0.4953], ["Ga", 0.6667, 0.3333, 0.4953], ["Ga", 0.8333, 0.6667, 0.4953], ["Ga", 0.8333, 0.1667, 0.4953], ["N", 0.1667, 0.6667, 0.4814], ["N", 0.3333, 1.0, 0.4814], ["N", 0.1667, 0.1667, 0.4814], ["N", 0.3333, 0.5, 0.4814], ["N", 0.5, 0.8333, 0.4814], ["N", 0.5, 0.3333, 0.4814], ["N", 0.6667, 0.6667, 0.4814], ["N", 0.8333, 1.0, 0.4814], ["N", 0.6667, 0.1667, 0.4814], ["N", 0.8333, 0.5, 0.4814], ["N", 0.0, 0.8333, 0.4814], ["N", 1.0, 0.3333, 0.4814], ["Ga", 0.1667, 0.6667, 0.4391], ["Ga", 0.3333, 1.0, 0.4391], ["Ga", 0.1667, 0.1667, 0.4391], ["Ga", 0.3333, 0.5, 0.4391], ["Ga", 0.5, 0.8333, 0.4391], ["Ga", 0.5, 0.3333, 0.4391], ["Ga", 0.6667, 0.6667, 0.4391], ["Ga", 0.8333, 1.0, 0.4391], ["Ga", 0.6667, 0.1667, 0.4391], ["Ga", 0.8333, 0.5, 0.4391], ["Ga", 0.0, 0.8333, 0.4391], ["Ga", 1.0, 0.3333, 0.4391], ["N", 0.0, 0.5, 0.4252], ["N", 0.1667, 0.8333, 0.4252], ["N", 0.0, 0.0, 0.4252], ["N", 0.1667, 0.3333, 0.4252], ["N", 0.3333, 0.6667, 0.4252], ["N", 0.3333, 0.1667, 0.4252], ["N", 0.5, 0.5, 0.4252], ["N", 0.6667, 0.8333, 0.4252], ["N", 0.5, 0.0, 0.4252], ["N", 0.6667, 0.3333, 0.4252], ["N", 0.8333, 0.6667, 0.4252], ["N", 0.8333, 0.1667, 0.4252], ["Ga", 0.0, 0.5, 0.3828], ["Ga", 0.1667, 0.8333, 0.3828], ["Ga", 0.0, 0.0, 0.3828], ["Ga", 0.1667, 0.3333, 0.3828], ["Ga", 0.3333, 0.6667, 0.3828], ["Ga", 0.3333, 0.1667, 0.3828], ["Ga", 0.5, 0.5, 0.3828], ["Ga", 0.6667, 0.8333, 0.3828], ["Ga", 0.5, 0.0, 0.3828], ["Ga", 0.6667, 0.3333, 0.3828], ["Ga", 0.8333, 0.6667, 0.3828], ["Ga", 0.8333, 0.1667, 0.3828], ["N", 0.1667, 0.6667, 0.3689], ["N", 0.3333, 1.0, 0.3689], ["N", 0.1667, 0.1667, 0.3689], ["N", 0.3333, 0.5, 0.3689], ["N", 0.5, 0.8333, 0.3689], ["N", 0.5, 0.3333, 0.3689], ["N", 0.6667, 0.6667, 0.3689], ["N", 0.8333, 1.0, 0.3689], ["N", 0.6667, 0.1667, 0.3689], ["N", 0.8333, 0.5, 0.3689], ["N", 0.0, 0.8333, 0.3689], ["N", 1.0, 0.3333, 0.3689], ["H", 0.3333, 1.0, 0.3468], ["H", 0.1667, 0.1667, 0.3468], ["H", 0.3333, 0.5, 0.3468], ["H", 0.5, 0.8333, 0.3468], ["H", 0.6667, 0.6667, 0.3468], ["H", 0.6667, 0.1667, 0.3468], ["H", 0.8333, 0.5, 0.3468], ["H", 0.0, 0.8333, 0.3468], ["H", 1.0, 0.3333, 0.3468], ["Ga", 0.9956, 0.4971, 0.9993], ["Ga", 0.1666, 0.8334, 0.0006], ["Ga", 0.001, 0.0003, 0.0014], ["Ga", 0.1651, 0.333, 0.001], ["Ga", 0.3334, 0.6666, 0.9992], ["Ga", 0.333, 0.166, 0.0009], ["Ga", 0.5004, 0.5003, 0.0028], ["Ga", 0.6654, 0.8343, 0.0], ["Ga", 0.5003, 0.0007, 0.9984], ["Ga", 0.6686, 0.3348, 0.9994], ["Ga", 0.8351, 0.6681, 0.0006], ["Ga", 0.8336, 0.1661, 0.0016], ["N", 0.1652, 0.665, 0.0125], ["N", 0.3347, 0.9998, 0.0137], ["N", 0.168, 0.1679, 0.0147], ["N", 0.3311, 0.5006, 0.0141], ["N", 0.4978, 0.8337, 0.0133], ["N", 0.5007, 0.3316, 0.0141], ["N", 0.6668, 0.6692, 0.0148], ["N", 0.8337, 0.9987, 0.0142], ["N", 0.6668, 0.1665, 0.0137], ["N", 0.8322, 0.5002, 0.0142], ["N", 0.0023, 0.8351, 0.0145], ["N", 0.9997, 0.3332, 0.0144], ["Ga", 0.1663, 0.6661, 0.0556], ["Ga", 0.3341, 0.0, 0.056], ["Ga", 0.1671, 0.1671, 0.0566], ["Ga", 0.3327, 0.5004, 0.0563], ["Ga", 0.4997, 0.8336, 0.0557], ["Ga", 0.5006, 0.3328, 0.0563], ["Ga", 0.6673, 0.6677, 0.0565], ["Ga", 0.8332, 0.9995, 0.0564], ["Ga", 0.6662, 0.1666, 0.0559], ["Ga", 0.8329, 0.4998, 0.0561], ["Ga", 0.0002, 0.8334, 0.0565], ["Ga", 0.0, 0.3336, 0.0564], ["N", 0.0, 0.5, 0.0701], ["N", 0.1667, 0.8333, 0.0701], ["N", 0.0, 0.0, 0.0701], ["N", 0.1667, 0.3333, 0.0701], ["N", 0.3333, 0.6667, 0.0701], ["N", 0.3333, 0.1667, 0.0701], ["N", 0.5, 0.5, 0.0701], ["N", 0.6667, 0.8333, 0.0701], ["N", 0.5, 0.0, 0.0701], ["N", 0.6667, 0.3333, 0.0701], ["N", 0.8333, 0.6667, 0.0701], ["N", 0.8333, 0.1667, 0.0701], ["Ga", 0.0, 0.5, 0.1125], ["Ga", 0.1667, 0.8333, 0.1125], ["Ga", 0.0, 0.0, 0.1125], ["Ga", 0.1667, 0.3333, 0.1125], ["Ga", 0.3333, 0.6667, 0.1125], ["Ga", 0.3333, 0.1667, 0.1125], ["Ga", 0.5, 0.5, 0.1125], ["Ga", 0.6667, 0.8333, 0.1125], ["Ga", 0.5, 0.0, 0.1125], ["Ga", 0.6667, 0.3333, 0.1125], ["Ga", 0.8333, 0.6667, 0.1125], ["Ga", 0.8333, 0.1667, 0.1125], ["N", 0.1667, 0.6667, 0.1264], ["N", 0.3333, 1.0, 0.1264], ["N", 0.1667, 0.1667, 0.1264], ["N", 0.3333, 0.5, 0.1264], ["N", 0.5, 0.8333, 0.1264], ["N", 0.5, 0.3333, 0.1264], ["N", 0.6667, 0.6667, 0.1264], ["N", 0.8333, 1.0, 0.1264], ["N", 0.6667, 0.1667, 0.1264], ["N", 0.8333, 0.5, 0.1264], ["N", 0.0, 0.8333, 0.1264], ["N", 1.0, 0.3333, 0.1264], ["Ga", 0.1667, 0.6667, 0.1688], ["Ga", 0.3333, 1.0, 0.1688], ["Ga", 0.1667, 0.1667, 0.1688], ["Ga", 0.3333, 0.5, 0.1688], ["Ga", 0.5, 0.8333, 0.1688], ["Ga", 0.5, 0.3333, 0.1688], ["Ga", 0.6667, 0.6667, 0.1688], ["Ga", 0.8333, 1.0, 0.1688], ["Ga", 0.6667, 0.1667, 0.1688], ["Ga", 0.8333, 0.5, 0.1688], ["Ga", 0.0, 0.8333, 0.1688], ["Ga", 1.0, 0.3333, 0.1688], ["N", 0.0, 0.5, 0.1827], ["N", 0.1667, 0.8333, 0.1827], ["N", 0.0, 0.0, 0.1827], ["N", 0.1667, 0.3333, 0.1827], ["N", 0.3333, 0.6667, 0.1827], ["N", 0.3333, 0.1667, 0.1827], ["N", 0.5, 0.5, 0.1827], ["N", 0.6667, 0.8333, 0.1827], ["N", 0.5, 0.0, 0.1827], ["N", 0.6667, 0.3333, 0.1827], ["N", 0.8333, 0.6667, 0.1827], ["N", 0.8333, 0.1667, 0.1827], ["Ga", 0.0, 0.5, 0.2251], ["Ga", 0.1667, 0.8333, 0.2251], ["Ga", 0.0, 0.0, 0.2251], ["Ga", 0.1667, 0.3333, 0.2251], ["Ga", 0.3333, 0.6667, 0.2251], ["Ga", 0.3333, 0.1667, 0.2251], ["Ga", 0.5, 0.5, 0.2251], ["Ga", 0.6667, 0.8333, 0.2251], ["Ga", 0.5, 0.0, 0.2251], ["Ga", 0.6667, 0.3333, 0.2251], ["Ga", 0.8333, 0.6667, 0.2251], ["Ga", 0.8333, 0.1667, 0.2251], ["N", 0.1667, 0.6667, 0.2389], ["N", 0.3333, 1.0, 0.2389], ["N", 0.1667, 0.1667, 0.2389], ["N", 0.3333, 0.5, 0.2389], ["N", 0.5, 0.8333, 0.2389], ["N", 0.5, 0.3333, 0.2389], ["N", 0.6667, 0.6667, 0.2389], ["N", 0.8333, 1.0, 0.2389], ["N", 0.6667, 0.1667, 0.2389], ["N", 0.8333, 0.5, 0.2389], ["N", 0.0, 0.8333, 0.2389], ["N", 1.0, 0.3333, 0.2389], ["H", 0.3333, 1.0, 0.261], ["H", 0.1667, 0.1667, 0.261], ["H", 0.3333, 0.5, 0.261], ["H", 0.5, 0.8333, 0.261], ["H", 0.6667, 0.6667, 0.261], ["H", 0.6667, 0.1667, 0.261], ["H", 0.8333, 0.5, 0.261], ["H", 0.0, 0.8333, 0.261], ["H", 1.0, 0.3333, 0.261], ["O", 0.4999, 0.1528, 0.6974], ["Nb", 0.34, 0.6579, 0.9191], ["O", 0.3022, 0.0562, 0.9082], ["O", 0.0342, 0.6146, 0.6967], ["Sc", 0.6707, 0.6679, 0.9448], ["O", 0.9612, 0.4674, 0.9609], ["O", 0.9679, 0.307, 0.9136], ["Nb", 0.413, 0.8336, 0.7874], ["O", 0.8312, 0.8533, 0.6984], ["O", 0.8599, 0.3666, 0.7974], ["O", 0.8074, 0.2766, 0.8543], ["O", 0.4407, 0.2422, 0.7542], ["Nb", 0.7552, 0.3708, 0.8296], ["O", 0.5114, 0.0122, 0.9584], ["Sc", 0.6541, 0.99, 0.9343], ["O", 0.0445, 0.585, 0.7566], ["O", 0.3495, 0.4286, 0.7546], ["Nb", 0.8297, 0.3644, 0.9318], ["O", 0.5788, 0.58, 0.7321], ["O", 0.0217, 0.5091, 0.6455], ["O", 0.8268, 0.4812, 0.9075], ["O", 0.0254, 0.8986, 0.9068], ["Nb", 0.9903, 0.9493, 0.7227], ["Sc", 0.9018, 0.1539, 0.8529], ["O", 0.2713, 0.1996, 0.8031], ["O", 0.9812, 0.7807, 0.7356], ["O", 0.2848, 0.0362, 0.8498], ["Nb", 0.5526, 0.4429, 0.7601], ["O", 0.3462, 0.6867, 0.6463], ["O", 0.6621, 0.8372, 0.649], ["O", 0.7575, 0.5513, 0.698], ["Nb", 0.1373, 0.517, 0.8657], ["O", 0.5158, 0.7036, 0.6949], ["O", 0.3897, 0.5222, 0.9113], ["O", 0.8629, 0.0201, 0.9153], ["O", 0.1068, 0.3776, 0.7827], ["Sc", 0.1762, 0.5775, 0.6748], ["O", 0.7093, 0.7156, 0.9021], ["O", 0.6481, 0.0021, 0.6914], ["O", 0.3099, 0.2508, 0.6988], ["O", 0.8328, 0.66, 0.6471], ["Nb", 0.1533, 0.9879, 0.9382], ["O", 0.1595, 0.3203, 0.9606], ["O", 0.666, 0.322, 0.9593], ["O", 0.2471, 0.6777, 0.7978], ["O", 0.0184, 0.1141, 0.6971], ["O", 0.1802, 0.3304, 0.6484], ["Nb", 0.1784, 0.1834, 0.6688], ["Nb", 0.217, 0.1268, 0.8776], ["O", 0.9984, 0.0295, 0.6462], ["Nb", 0.3715, 0.1197, 0.8154], ["O", 0.7207, 0.4524, 0.7567], ["Nb", 0.718, 0.637, 0.8256], ["Sc", 0.8778, 0.563, 0.7301], ["O", 0.7496, 0.9456, 0.8651], ["O", 0.3291, 0.1647, 0.96], ["O", 0.1693, 0.8614, 0.9605], ["O", 0.6736, 0.1716, 0.9163], ["Sc", 0.1676, 0.7971, 0.7183], ["O", 0.3314, 0.6667, 0.9584], ["Nb", 0.4004, 0.5866, 0.7281], ["Nb", 0.6671, 0.1849, 0.6762], ["O", 0.1569, 0.5932, 0.9053], ["Sc", 0.8357, 0.007, 0.6715], ["O", 0.8417, 0.1512, 0.9613], ["Nb", 0.7712, 0.9596, 0.7851], ["Nb", 0.4882, 0.8397, 0.6729], ["O", 0.8002, 0.3231, 0.6971], ["Nb", 0.0549, 0.5054, 0.7906], ["Sc", 0.8569, 0.5106, 0.667], ["O", 0.3397, 0.2988, 0.8645], ["O", 0.685, 0.323, 0.6471], ["O", 0.1648, 0.1853, 0.9155], ["O", 0.8058, 0.1546, 0.6491], ["O", 0.5317, 0.5219, 0.6495], ["O", 0.4011, 0.7198, 0.7523], ["O", 0.8341, 0.5711, 0.8137], ["O", 0.3244, 0.9549, 0.7397], ["O", 0.8712, 0.1001, 0.8114], ["Sc", 0.5382, 0.788, 0.86], ["O", 0.6668, 0.4609, 0.8531], ["O", 0.4993, 0.503, 0.9633], ["Sc", 0.5261, 0.4645, 0.8802], ["O", 0.4961, 0.8268, 0.9052], ["O", 0.5677, 0.5064, 0.7977], ["O", 0.1612, 0.967, 0.7], ["O", 0.2404, 0.498, 0.7064], ["O", 0.8633, 0.7756, 0.8519], ["Sc", 0.6731, 0.6516, 0.6761], ["O", 0.3196, 0.7863, 0.6932], ["O", 0.0924, 0.338, 0.8594], ["O", 0.51, 0.8448, 0.8207], ["O", 0.7381, 0.7895, 0.8005], ["O", 0.5711, 0.6309, 0.8516], ["O", 0.2822, 0.1299, 0.6453], ["O", 0.1602, 0.099, 0.7451], ["O", 0.613, 0.9561, 0.7709], ["O", 0.5673, 0.2337, 0.8187], ["O", 0.0298, 0.0271, 0.9612], ["Nb", 0.9963, 0.185, 0.9355], ["O", 0.0468, 0.546, 0.8351], ["Sc", 0.3494, 0.3527, 0.9393], ["Sc", 0.1917, 0.2565, 0.7703], ["Sc", 0.5063, 0.1748, 0.9333], ["O", 0.8303, 0.6844, 0.9621], ["O", 0.4955, 0.3436, 0.9144], ["O", 0.6573, 0.8339, 0.9598], ["O", 0.3265, 0.6325, 0.8624], ["Nb", 0.8596, 0.8712, 0.8847], ["O", 0.5027, 0.9901, 0.6471], ["Nb", 0.3457, 0.1175, 0.7222], ["O", 0.0339, 0.0662, 0.8641], ["O", 0.3537, 0.9674, 0.7951], ["O", 0.8915, 0.9897, 0.7546]]}, "definitions": "The barrier for holes is the channel's valence edge less the insulator's, and that for electrons is the insulator's conduction edge less the channel's. By our own rule, the glass's valence edge passes over one filled level for every 20 anions, which in oxides usually puts it 0.2 to 0.7 eV under the highest, and with nitrogen can put it further. Its conduction edge passes over up to as many empty levels that are spread over fewer than ten atoms.", "run_times": ["r²SCAN and HSE06 on the channel's crystal (4 atoms): 11 s on 16 vCPUs (Intel Xeon).", "melt, quench and vibrations of the glass with PET-MAD, 6 runs (99 atoms): 2,027 to 2,210 s each on 4 vCPUs (AMD EPYC).", "r²SCAN relaxation of the glass in the DFT code, 6 runs (99 atoms): 274 to 519 s each on 16 vCPUs (AMD EPYC, Intel Xeon).", "levels of the glass in the DFT code, once with HSE06 and twice with dielectric-dependent PBE0, 6 runs (99 atoms): 221 to 609 s each on 16 vCPUs (AMD EPYC, Intel Xeon).", "melt and quench of the insulator on the channel with PET-MAD, 10 runs (282 atoms): 1,311 to 2,755 s each on 16 vCPUs (AMD EPYC).", "r²SCAN relaxation of the stack in the DFT code, 10 runs (372 atoms): 383 to 1,367 s each on 16 vCPUs (AMD EPYC, Intel Xeon)."]}